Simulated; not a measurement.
{"formula": "GeO2", "space_group": "Pna2_1", "property": "Bader charges", "method": {"name": "r²SCAN, with Bader's analysis of the density", "program": "our DFT code", "known_error": "In our tests on over 100 crystals, our DFT code's and VASP's mean charges of an element differed by 0.01 e in the median, and by about 0.3 e at most, in perchlorates, where our DFT code's match a calculation with all the electrons."}, "notes": ["A Bader charge is not an oxidation state: in a salt it's usually smaller, and in an alloy it also counts how the atoms share the space.", "Our own script averages the atoms' charges, and gives any maximum of the density on a bond between two like atoms of a non-metal or metalloid to those atoms.", "The remaining notes are on the crystal's structure and ground state.", "The gap in r²SCAN is typically 20 to 30% too narrow, by our tests."], "structure": {"cell": {"a": 5.147, "b": 7.116, "c": 5.051}, "sites": [["Ge", "4a", 0.0668, 0.1247, 0], ["O", "4a", 0.0287, 0.08, 0.3379], ["O", "4a", 0.1111, 0.674, 0.4196]], "relaxed_in": "r²SCAN", "starting_structure": "a calculated one from the Alexandria database"}, "values": {"mean_charges_e": {"Ge": 2.54, "O": -1.27}, "mean_basin_volumes_Å3": {"Ge": 7.9, "O": 18.7}}, "ground_state": {"method": "r²SCAN", "program": "our DFT code", "energy_above_hull_meV_per_atom": 73, "magnetic_order": "none"}, "notes_on_the_results": {"notes": ["The basins leave out 2% of the cell, where the density is under 0.001 electrons per bohr³.", "The remaining notes are on the crystal's structure and ground state.", "The crystal lies 73 meV per atom above another structure of this formula, one from the Materials Project in space group P4_2/mnm."]}, "run_times": {"this_property": ["Our DFT code, r²SCAN single point with Bader charges (12 atoms, 200 k-points): 17 s on 4 vCPUs (AMD EPYC)."]}}